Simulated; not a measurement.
{"formula": "Ba2CuAu", "space_group": "Pmc2_1", "property": "phonon-limited electrical resistivity", "method": {"name": "Harmonic phonons and their coupling to the electrons by linear response in PBEsol, with spin–orbit coupling, and then the Boltzmann equation, whose result our own script scales to the converged plasma energy", "program": "dft", "known_error": "In our tests on 16 heavy metals it gave 0.6 to 1.3 times the measured resistivities, and typically 0.85 times."}, "notes": ["Cu and Au are ordered here on sites with like surroundings, over which a real sample may mix them at random. The resistivity is the ordered model's. Scattering by disorder is left out, and can far outweigh the phonons', so the disordered alloy's may be many times higher.", "The mesh of phonons stands for a supercell 13 Å wide. The electrons' smearing of 0.4 eV, with which the phonons were calculated, can hide a weak charge-density wave. For the sums over the Fermi surface, the phonons and their coupling were interpolated onto a much denser mesh.", "The resistivity that is given without an axis is the inverse of the conductivity's mean over directions, the mean free path is a mean too, and the plasma energy a root mean square.", "In our tests on 19 superconductors, which were without spin–orbit coupling, λ in PBEsol missed the value inferred from experiment by a factor of 1.4 on average.", "It's in PBEsol since we don't run r²SCAN's linear response with spin–orbit coupling."], "caution": "Some of these results are doubtful; see the notes after them.", "structure": {"cell": {"a": 4.703, "b": 6.47, "c": 8.639}, "sites": [["Ba", "2a", 0, 0.1232, 0], ["Ba", "2b", 0.5, 0.3753, 0.3609], ["Cu", "2a", 0, 0.3445, 0.6512], ["Au", "2b", 0.5, 0.1472, 0.7117]], "relaxed_in": "r²SCAN", "starting_structure": "a calculated one from the Open Quantum Materials Database"}, "values": {"resistivity_300K_microohm_cm": 72, "resistivity_by_axis_300K_microohm_cm": {"a": 60, "b": 72, "c": 93}, "resistivity_rise_300K_percent_per_K": 0.34, "resistivity_77K_microohm_cm": 16, "resistivity_of_8nm_wire_along_best_of_three_axes_300K_microohm_cm": 87, "current_weighted_mean_free_path_300K_nm": 5.1, "drude_lifetime_300K_fs": 14, "electronic_thermal_conductivity_by_wiedemann_franz_300K_W_per_m_K": 10, "plasma_energy_eV": 2.2, "plasma_energy_by_axis_eV": {"a": 2.4, "b": 2.3, "c": 1.9}, "root_mean_square_fermi_speed_1e6_m_per_s": 0.31, "states_of_both_spins_at_fermi_level_per_eV_per_atom": 0.62, "electron_phonon_coupling_lambda": 0.31, "transport_electron_phonon_coupling": 0.31, "phonon_energy_below_which_half_of_the_transport_coupling_lies_meV": 7.6, "phonon_energy_below_which_half_of_the_resistivity_at_77K_lies_meV": 7.3}, "ground_state": {"method": "r²SCAN", "program": "dft", "energy_above_hull_meV_per_atom": 33, "magnetic_order": "none"}, "notes_on_the_results": {"notes": ["The values aren't for the structure given, but for the one to which it relaxes again in PBEsol without spin–orbit coupling, where its volume is 5.6% smaller.", "In μΩ cm, the resistivity is 1207 times the transport coupling, λ_tr, over the square of the plasma energy in eV, times 0.99 for how fully 300 K excites the phonons, and times 0.95 for the rest: the current favours the states that scatter least, and the bands change within kT of the Fermi level. The rise with temperature and the value at 77 K are by Ziman's formula, which at 77 K lay 10 to 80% above the full Boltzmann equation in our tests.", "The wire is a square one along a, the best of three directions at right angles, whose walls scatter every electron diffusely. Wires in other directions may differ: in our two tests on cubic metals, they gave up to 7% more in NiAl, and about twice as much in ReO₃.", "The mean free path isn't scaled to the converged plasma energy, and its convergence with the mesh for the Fermi surface wasn't checked. With an eighth of the points on the mesh for the Fermi surface, the resistivity comes out within 1%, and the wire's differs by 1%. The full mesh's density of states is within 3% of the converged one. The phonons' own mesh wasn't refined. At q = (0, 0, 0.5), q = (0, 0.5, 0.5), q = (0.5, 0, 0.5) and q = (0.5, 0.5, 0.5) in the reciprocal axes of the cell that is given, where a distortion would double the primitive cell, the phonons are merely interpolated, so an instability there could be missed."]}, "run_times": {"this_property": ["PBEsol single point, 2 runs (8 atoms): 24 s (36 k-points) and 91 s (360 k-points) on 4 vCPUs (Intel Xeon).", "PBEsol relaxation (8 atoms, 144 k-points, 5 steps): 31 s on 4 vCPUs (Intel Xeon).", "PBEsol+SOC DFPT electron–phonon coupling with its ground state, Boltzmann resistivity and Eliashberg equations (8 atoms, 216 k-points, 8-point q-mesh, 4,096-point fine k- and q-mesh): 4.2 h on 60 vCPUs (Intel Xeon).", "Together these used 252 vCPU-hours."]}}